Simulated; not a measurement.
{"formula": "RhBi2", "space_group": "P2_1/c", "property": "vacancy", "of": {"defect": "Rh vacancy", "charge": 0}, "method": {"name": "r²SCAN supercell, relaxed in a fixed cell", "program": "dft", "known_error": "In 25 pure metals the vacancy's energy was 0.3 eV from the measured one on average and up to 1.1 eV off; no alloy or metallic compound was checked, and of magnetic compounds only two oxides, whose O vacancies were 0.3 and 0.9 eV too high."}, "notes": ["It is in a supercell of 48 atoms that repeats every 10.0 Å.", "In the compound the chemical potential of Rh is at most its element's, and wherever it is lower, the vacancy costs less by as much.", "The values leave out spin–orbit coupling."], "structure": {"cell": {"a": 6.95, "b": 6.859, "c": 7.005, "beta": 117.03}, "sites": [["Rh", "4e", 0.2289, -0.0009, 0.2148], ["Bi", "4e", 0.1532, 0.1419, 0.8294], ["Bi", "4e", 0.3532, 0.6406, 0.1284]], "relaxed_in": "r²SCAN", "starting_structure": "a measured one from the Crystallography Open Database"}, "values": {"formation_energy_with_its_atom_put_in_its_element_eV": 1.71, "the_same_with_no_atom_moved_eV": 1.88, "element_as": "fcc Rh (space group Fm-3m)", "change_of_net_moment_muB": 0.0}, "ground_state": {"method": "r²SCAN", "program": "dft", "energy_above_hull_meV_per_atom": 0, "magnetic_order": "none"}, "notes_on_the_results": {"notes": ["Relaxing moves the nearest atoms: 6 Bi by between 0.18 Å inwards and 0.03 Å outwards.", "A learned potential (PET-OMat) gave DFT its first guess, and found no other low minimum by pushing the atoms around this vacancy.", "The remaining notes are on the crystal's structure and ground state.", "Spin–orbit coupling takes the ground state's density of states at the Fermi level from 0.17 to 0.11 per eV per atom."]}, "run_times": {"this_property": ["The learned potential PET-OMat, relaxations of a supercell with a vacancy (47 atoms, 1 defect position): 41 s on 16 vCPUs (AMD EPYC).", "r²SCAN relaxation in a fixed cell, 2 runs (18 k-points): 54 s (48 atoms, 4 steps) and 59 s (47 atoms, 5 steps) on 16 vCPUs (AMD EPYC).", "r²SCAN single point, 5 runs: from 18 s (12 atoms, 588 k-points) to 3.8 min (47 atoms, 147 k-points) on 16 vCPUs (AMD EPYC), summing to 7.4 min.", "r²SCAN single point (12 atoms, 72 k-points): 13 s on 4 vCPUs (AMD EPYC).", "Together these used 2.7 vCPU-hours.", "Its runs, timed or not, include those on the perfect crystal, but not any shared ones behind its element's energy."]}}